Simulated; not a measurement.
{"formula": "Rb2NpSi3O9", "space_group": "P6_3/m", "property": "refractive index and optical absorption", "method": {"name": "r²SCAN by independent particles, moved to HSE06's gap, without excitons, local fields, phonons or spin–orbit coupling", "program": "dft", "known_error": "We have no test on magnets, and in our tests on 54 other crystals with direct gaps over 1.2 eV, it missed the refractive index measured below the gap by 3% on average."}, "notes": ["Spin–orbit coupling, which is left out, splits a partly filled f shell, and may change the gap and this spectrum markedly.", "The onsets share the error of HSE06's gap. We have no test on such magnets, and in our tests on four magnetic dioxides of actinides HSE06 missed the measured gap by 0.3 eV on average.", "The remaining notes are on the crystal's structure and ground state.", "A partly filled 5f shell has several states in r²SCAN, and a calculation can end in one that is up to 0.1 eV per atom above the lowest, with another gap and another ranking of the magnetic orders.", "The ground state's moments on neptunium are the spins alone, without the orbital moments that spin–orbit coupling brings. The real moments on neptunium, and their order, may be quite different, or they may vanish.", "r²SCAN puts the filled 5f levels of neptunium too high and the empty ones too low, so the real gap may be much wider than r²SCAN's, as it was by 1.5 to 2 eV in our tests of three dioxides.", "With spin–orbit coupling a gap in r²SCAN is usually too narrow, so it needn't be nearer the real one than the gap without.", "r²SCAN can choose the wrong magnetic order, or give one to a crystal that really has none."], "caution": "Some of these results are doubtful; see the notes after them.", "structure": {"cell": {"a": 7.22, "c": 10.528}, "sites": [["Rb", "4f", "1/3", "2/3", 0.0573], ["Np", "2b", 0, 0, 0], ["Si", "6h", 0.3964, 0.1328, 0.25], ["O", "6h", 0.4921, 0.3933, 0.25], ["O", "12i", 0.0292, 0.7605, 0.6206]], "relaxed_in": "r²SCAN", "starting_structure": "a guess, made by putting other elements into another crystal's structure, and relaxing or resizing it with learned potentials"}, "values": {"refractive_index_at_long_wavelengths": 1.61, "electronic_permittivity": 2.59, "refractive_index_at_589_nm": 1.62, "refractive_index_at_589_nm_by_polarisation": {"across c": 1.62, "along c": 1.64}, "birefringence_at_long_wavelengths": 0.024, "birefringence_at_589_nm": 0.026, "abbe_number": 66, "onset_of_direct_absorption_at_1_per_μm_eV": 4.36, "onset_above_band_gap_eV": 0.36, "onset_of_direct_absorption_at_10_per_μm_eV": 6.54, "direct_absorption_at_589_nm_per_μm": 0, "efficiency_of_an_ideal_solar_cell_0.5_μm_thick_by_direct_absorption_percent": 0.0}, "ground_state": {"method": "r²SCAN", "program": "dft", "energy_above_hull_meV_per_atom": 0, "magnetic_order": "ferromagnetic", "kind_of_order_is_decided_in_this_method": false}, "notes_on_the_results": {"notes": ["Every transition is moved up by 2.08 eV, which makes the least direct gap 4.00 eV, as in HSE06. That is also its band gap.", "The transition across r²SCAN's least direct gap, at Γ, is forbidden or nearly so: its Kane energy 2|p|²/m is under 0.01 eV. No transition at that point up to 3.0 eV higher has a mean Kane energy of 1 eV.", "Direct absorption that is under 1 per μm, but can still matter in a thick piece, begins at the least direct gap of 4.00 eV.", "Some polarisation reaches 1 per μm at 4.35 eV, and each has done so by 6.23 eV. But they don't all reach it at once until 6.43 eV. By axis, it is first reached at 4.35 eV across c and 6.22 eV along c.", "Up to 11 eV, the mean ε₂, smoothed by 0.1 eV, has peaks of 0.45 at 6.6 eV and 1.4 at 7.9 eV.", "The shift exceeds the gap that it corrects, so the strength of the absorption near the edge is uncertain. Where that absorption is strong, the index is uncertain too, even at long wavelengths. In a magnet one shift for all transitions is crude, and those within an ion's own shell, which colour many such crystals, are missing. With Np, spin–orbit coupling could lower the edge by anything from almost nothing to about 1.2 eV, and no value from this spectrum is corrected for that. If p, d or f levels of Np form a band edge, spin–orbit coupling mixes them, which can brighten a weak or forbidden transition, though not one that parity forbids, and can shrink the spread between polarisations. r²SCAN misplaces the f levels of Np, so the transitions from or to them are unreliable.", "The remaining notes are on the crystal's structure and ground state.", "The magnetic order is undecided, since the lowest states are too close to rank with confidence."]}, "run_times": {"this_property": ["HSE06 single point with band energies, 2 runs (30 atoms, 18 k-points, bands at 7 k-points, spin-polarised): 20 to 22 min each on 16 vCPUs.", "PBEsol+U single point, 2 runs (30 atoms, 8 k-points, spin-polarised): 33 s to 4.1 min each on 4 vCPUs (Intel Xeon).", "PBEsol+U single point (30 atoms, 8 k-points, spin-polarised): 2.5 min on 16 vCPUs (Intel Xeon).", "PBEsol+U search for the lowest filling of the orbitals (30 atoms, 8 k-points, spin-polarised, light settings): 6.3 min on 4 vCPUs (Intel Xeon).", "r²SCAN single point with independent-particle optics, 2 runs (30 atoms, 90 k-points, spin-polarised): 3.3 min (1 k-point for the optics, 69 empty bands) and 19 min (122 empty bands, k·p interpolation between the k-points) on 16 vCPUs.", "Together these used 19 vCPU-hours."]}}